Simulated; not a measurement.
{"formula": "CuMg5O6", "space_group": "C2/m", "property": "surface energy and band edges", "of": {"face": "(1 3 1)", "termination": "CuMg5O6, with CuMg5O6 at 2.07 Å beneath it as cut"}, "method": {"name": "r²SCAN on a slab, with HSE06 for the band edges that are marked so", "program": "dft", "known_error": "Magnets with a gap are untested, and on ten faces of other crystals ionisation energies were on average 0.8 eV too low in r²SCAN and 0.4 eV off in HSE06, and up to 1.7 and 1.1 too low."}, "notes": ["The slab was started in the crystal's magnetic order, and no other was tried at the face.", "The band edges are the crystal's own, and leave out the face's states in the gap.", "The moments are sizes, for each element's outermost atoms, however deep those lie. Each is within a sphere whose radius is about 0.4 of its atom's shortest bond, so a change in that bond at the face changes the value by that alone.", "The cut breaks 18.5 Mg–O (2.06 to 2.12 Å) and 3.7 Cu–O (2.05 Å) bonds per nm², for the two new faces together.", "The slab's atoms weren't shaken in DFT, so any distortion that orders the orbitals at the face may have been missed. In our tests with a U on six faces whose ions have a choice of orbitals, shaking lowered two surface energies, by 12 and 23%.", "The slab is bare and stoichiometric. A learned potential (PET-OMat) chose its cut and starting positions, from which r²SCAN relaxed it, with its middle held. A reconstruction may have been missed.", "The remaining notes are on the crystal's structure and ground state.", "r²SCAN can choose the wrong magnetic order, or give one to a crystal that really has none."], "caution": "The crystal's structure or ground state is in some doubt; see the notes after the results.", "structure": {"cell": {"a": 5.244, "b": 8.795, "c": 5.247, "beta": 112.06}, "sites": [["Cu", "2a", 0, 0, 0], ["Mg", "2d", 0, 0.5, 0.5], ["Mg", "4g", 0, 0.3356, 0], ["Mg", "4h", 0, 0.1631, 0.5], ["O", "4i", 0.266, 0, 0.7349], ["O", "8j", 0.2433, 0.1667, 0.2465]], "relaxed_in": "r²SCAN", "starting_structure": "a calculated one from the Alexandria database", "slab": {"atoms": 192, "thickness_A": 16.6, "surface_cell": {"a": 9.01, "b": 12.53, "gamma": 73.4}}}, "values": {"surface_energy_J_per_m2": 1.04, "ionisation_energy_eV": 4.08, "electron_affinity_eV": 3.05, "ionisation_energy_hse06_eV": 5.48, "electron_affinity_hse06_eV": 1.85, "gap_at_face_eV": 0.72, "empty_surface_states_below_conduction_bottom_eV": 0.31, "tensile_surface_stress_averaged_over_directions_N_per_m": 4.8, "outer_atoms_move_out_from_slab_middle_A": {"Mg": -0.01, "O": 0.05, "Cu": 0.11}, "moment_within_spheres_of_topmost_atoms_μB": {"Cu": 0.66}, "their_moment_within_spheres_in_the_crystal_μB": {"Cu": 0.67}}, "ground_state": {"method": "r²SCAN", "program": "dft", "energy_above_hull_meV_per_atom": 42, "magnetic_order": "antiferromagnetic"}, "notes_on_the_results": {"notes": ["The remaining notes are on the crystal's structure and ground state.", "Without a U, the gap in r²SCAN of a compound with moments on an open d shell can be several times too narrow."]}, "run_times": {"this_property": ["The learned potential PET-OMat, first guess at the structure, which DFT may not use (24 atoms): 8 s on 4 vCPUs (Intel Xeon).", "The learned potential PET-OMat, screening and relaxations of candidate slabs, 5 runs: from 9 s (at most 96 atoms) to 3.4 min (at most 96 atoms, 8 faces) on 16 vCPUs, summing to 8.1 min.", "r²SCAN relaxation in a fixed cell, 6 runs (spin-polarised, cell with vacuum): from 37 s (120 atoms, 4 k-points, 5 steps) to 7.9 min (192 atoms, 6 k-points, 4 steps) on 16 vCPUs, summing to 18 min.", "r²SCAN single point (120 atoms, 12 k-points, spin-polarised, cell with vacuum): 7 s on one H100 GPU.", "r²SCAN single point, 12 runs (spin-polarised): from 5 s (24 atoms, 64 k-points) to 11 min (192 atoms, 12 k-points, cell with vacuum) on 16 vCPUs, summing to 31 min.", "r²SCAN single point with band energies, 3 runs (spin-polarised, cell with vacuum): from 5.7 min to 15 min (both of those: 192 atoms, 12 k-points, bands at 14 k-points) on 16 vCPUs, summing to 28 min.", "r²SCAN single point with band energies (24 atoms, 32 k-points, bands at 1 k-point, spin-polarised): 29 s on 4 vCPUs (Intel Xeon).", "HSE06 single point with band energies (24 atoms, 32 k-points, bands at 6 k-points, spin-polarised): 46 s on 16 vCPUs (AMD EPYC).", "HSE06 single point, 3 runs (spin-polarised, cell with vacuum): from 8.4 min (120 atoms, 4 k-points) to 15 min (96 atoms, 8 k-points) on 16 vCPUs, summing to 37 min.", "Together these used 33 vCPU-hours and 7 s of an H100.", "These runs were for 3 cuts of its faces together."]}}